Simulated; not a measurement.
{"formula": "Ba6PdAg3", "space_group": "P2_1/c", "property": "relaxed structure and formation energy", "method": {"name": "r²SCAN", "program": "dft", "known_error": "On alloys and other crystals with few anions or none in our tests, it missed measured formation enthalpies by 0.05 eV per atom and volumes by 1.5% on average. Its competing phases and elements may have used any of our builds. Put on one zero, their energies agreed within 0.13 meV per atom in nine of ten, but about one magnetic run in fifty ended in another state."}, "notes": ["A learned potential took the relaxation's first steps, and DFT finished it. No distortion of lower symmetry was looked for, except any that an order of spins or orbitals brings, so the crystal may be unstable against one.", "The hull is built from a list of measured and predicted phases of these elements, in the same method. Most of those were relaxed by a learned potential and then loosely by DFT, which in a few left the potential's cell as it was.", "In our tests the cohesive energies of 22 transition metals missed by 0.4 eV per atom on average, and a compound carries its elements' errors in proportion.", "The states at the Fermi level are averaged over about 0.1 eV.", "A label such as Ba1 counts that element's sites, in the structure's order.", "The formation energy is relative to bcc Ba, fcc Pd (ferromagnetic in r²SCAN, unlike the real metal; the moments lower that metal by about 10 meV per Pd atom) and fcc Ag.", "Our list of phases has no other structure of this formula, so none was compared."], "caution": "Some of these results are doubtful; see the notes after them.", "structure": {"cell": {"a": 8.091, "b": 8.867, "c": 14.246, "beta": 122.81}, "sites": [["Ba", "4e", 0.093, 0.0461, 0.2434], ["Ba", "4e", 0.2392, 0.6878, 0.0742], ["Ba", "4e", 0.3845, 0.1726, 0.0674], ["Pd", "2a", 0, 0, 0], ["Ag", "2d", 0.5, 0, 0.5], ["Ag", "4e", 0.3085, 0.1119, 0.7583]], "relaxed_in": "r²SCAN", "before_relaxation": {"source": "a calculated one from the Alexandria database", "space_group": "P2_1/c", "cell": {"a": 8.103, "b": 8.968, "c": 14.321, "beta": 122.74}, "sites": [["Ba", "4e", 0.0908, 0.046, 0.2439], ["Ba", "4e", 0.2346, 0.6877, 0.0729], ["Ba", "4e", 0.387, 0.1724, 0.0666], ["Pd", "2a", 0, 0, 0], ["Ag", "2d", 0.5, 0, 0.5], ["Ag", "4e", 0.3103, 0.1132, 0.7579]]}}, "values": {"formation_energy_eV_per_atom": -0.254, "energy_above_hull_meV_per_atom": 46, "cohesive_energy_eV_per_atom": 2.75, "band_gap_eV": 0.0, "states_at_fermi_level_per_eV_per_atom": 0.63, "unenhanced_sommerfeld_coefficient_mJ_per_K2_per_mol_of_atoms": 1.49, "density_g_per_cm3": 4.85, "volume_Å3_per_atom": 42.95, "magnetic_order": "ferromagnetic", "kind_of_order_is_decided_in_this_method": false, "net_moment_μB_per_formula_unit": 0.38, "dimensions_of_bonding": 3, "is_polar": false, "nearest_neighbours_Å": {"Ba–Pd": 3.12, "Ba–Ag": 3.28}, "neighbours": {"Ba1": "1 Pd at 3.15 Å and 3 Ag (1 at 3.37, 1 at 3.45 and 1 at 3.53 Å)", "Ba2": "1 Pd at 3.21 Å, 4 Ag (3 at 3.28 to 3.57 and 1 at 4.45 Å) and 1 Ba at 4.30 Å", "Ba3": "1 Pd at 3.12 Å and 4 Ag (3 at 3.35 to 3.64 and 1 at 4.14 Å)", "Pd": "6 Ba (2 at 3.12, 2 at 3.15 and 2 at 3.21 Å) [octahedron]", "Ag1": "6 Ba (2 at 3.28, 2 at 3.35 and 2 at 3.37 Å) [octahedron, angles 87 to 93°]", "Ag2": "8 Ba (6 at 3.45 to 3.64 and 2 at 4.14 to 4.45 Å)"}, "lowest_mixture_of_other_formulas": [{"formula": "BaAg", "space_group": "Pnma", "share_of_atoms": 0.6, "formation_energy_eV_per_atom": -0.267, "structure_is_from": "the Materials Project"}, {"formula": "Ba10Pd3", "space_group": "C2", "share_of_atoms": 0.325, "formation_energy_eV_per_atom": -0.328, "structure_is_from": "our own calculations"}, {"formula": "Ba2Pd", "space_group": "R3m", "share_of_atoms": 0.075, "formation_energy_eV_per_atom": -0.452, "structure_is_from": "OQMD"}], "energy_above_that_mixture_meV_per_atom": 46}, "notes_on_the_results": {"notes": ["The magnetic order is undecided, since a rougher run with opposed spins, which are slight within the atomic spheres, ended near or below parallel spins and wasn't followed up. DFT often gives a metal weak moments that the real one lacks, so this one's may not be real."]}, "run_times": {"relaxation_and_ground_state": ["The learned potential PET-MAD, first guess at the structure, which DFT may not use (20 atoms): 14 s on 4 vCPUs (AMD EPYC).", "r²SCAN single point (20 atoms, 12 k-points, spin-polarised): 93 s on 4 vCPUs (Intel Xeon).", "r²SCAN single point, 10 runs (20 atoms, 40 k-points, light settings): from 21 s to 3.2 min (spin-polarised) on 16 vCPUs, summing to 12 min.", "r²SCAN relaxation, 2 runs (20 atoms, spin-polarised): 2.3 min (120 k-points, 2 steps) and 3.4 min (60 k-points, 6 steps) on 16 vCPUs (Intel Xeon).", "r²SCAN single point with band energies (20 atoms, 120 k-points, bands at 113 k-points, spin-polarised): 6.2 min on 16 vCPUs (Intel Xeon).", "Together these used 6.4 vCPU-hours."]}}